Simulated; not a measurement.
{"formula": "SrGa2Si2O8", "space_group": "P2_1/c", "property": "point defect", "of": {"defect": "Sr vacancy"}, "method": {"name": "r²SCAN supercell at one k-point, searched from several starting structures in PBEsol, corrected for its size, and set against HSE06's band edges", "program": "VASP 6.6.1, with our DFT code for the band edges and the permittivity, and pydefect 0.10.1 for the correction", "known_error": "This sort of defect wasn't checked systematically, but donors' levels deeper than 0.1 eV were 0.4 eV from measured ones on average, and anion vacancies' 0.6 eV, and localised holes were up to 0.8 eV too deep; formation energies were 0.5 eV off for Schottky and Frenkel pairs, nearly all in halides, and a like calculation of neutral oxygen vacancies was 0.8 eV off."}, "notes": ["Charges from +2 to −2 were calculated, in a supercell of 104 atoms whose images lie 12.2 Å apart. There, at one mean-value k-point, away from Γ, VASP relaxed 48 defect structures with PBEsol, and then, with r²SCAN, the best at each charge that the defect held. A relaxation stops, often at its first step in the second functional, once it is predicted to gain under 4 meV more in the first or 8 meV in the second, and that gain is counted. One that runs out of steps may have up to 50 meV left. The size correction (after Kumagai and Oba) uses a static permittivity of 6.5 to 7.1 by axis.", "The remaining notes are on the crystal's structure and ground state.", "The gap in r²SCAN is typically 20 to 30% too narrow, by our tests."], "caution": "Some of these results are doubtful; see the notes after them.", "structure": {"cell": {"a": 8.406, "b": 9.512, "c": 9.01, "beta": 90.72}, "sites": [["Sr", "4e", 0.2484, 0.0865, 0.1113], ["Ga", "4e", 0.0731, 0.6902, 0.0534], ["Ga", "4e", 0.4305, 0.0747, 0.7282], ["Si", "4e", 0.0595, 0.0817, 0.7435], ["Si", "4e", 0.4463, 0.7008, 0.062], ["O", "4e", 0.0115, 0.0689, 0.3098], ["O", "4e", 0.0593, 0.6285, 0.6232], ["O", "4e", 0.0635, 0.1932, 0.6074], ["O", "4e", 0.2365, 0.0741, 0.8197], ["O", "4e", 0.2747, 0.6441, 0.0067], ["O", "4e", 0.4261, 0.1965, 0.5727], ["O", "4e", 0.4382, 0.6363, 0.6193], ["O", "4e", 0.4842, 0.0985, 0.3058]], "relaxed_in": "r²SCAN", "starting_structure": "a calculated one from the Materials Project"}, "values": {"host_band_gap_eV": 5.97, "stable_charges": [0, -1, -2], "further_charges_may_be_stable": true, "transition_levels": [{"charges": "0/-1", "above_valence_band_eV": null, "below_conduction_band_eV": null}, {"charges": "-1/-2", "above_valence_band_eV": 2.43, "below_conduction_band_eV": 3.53, "kind": "hole localised at the defect"}], "formation_energy_with_fermi_level_at_valence_band_top_eV": {"0": null, "-1": 6.25, "-2": 8.69}, "formation_energy_with_fermi_level_in_mid_gap_eV": 2.72, "growth_for_these_energies": {"favours_the_defect": "most", "chemical_potentials_from_elements_at_0_K_eV": {"Sr": -6.52}, "in_equilibrium_with": ["O₂ gas at 1000 K and 1 bar", "solid Ga₂O₃ from the Materials Project", "solid SiO₂ from the Materials Project"]}, "opposite_growth": {"chemical_potentials_from_elements_at_0_K_eV": {"Sr": -3.6}, "in_equilibrium_with": ["solid SrSiO₃ from the Materials Project", "solid GaO from our own calculations"], "adds_to_formation_energy_eV": 2.93}, "unpaired_electrons": {"-1": 1, "-2": 0}, "capture_of_a_carrier": {"charge_before": -1, "captures": "electron", "zero_phonon_line_eV": 3.53, "relaxation_energy_eV": 1.29, "mean_phonon_energy_meV": 76, "huang_rhys_factor": 16.9, "classical_barrier_to_nonradiative_capture_eV": 0.98, "emission_peak_if_radiative_eV": 2.24, "emission_width_at_300_K_eV": 0.78}}, "ground_state": {"method": "r²SCAN", "program": "our DFT code", "energy_above_hull_meV_per_atom": 0, "magnetic_order": "none"}, "notes_on_the_results": {"notes": ["Aligned by the mean electrostatic potential, HSE06's valence-band top lies 0.85 eV below r²SCAN's, and its conduction-band bottom 0.36 eV above r²SCAN's, whose gap is 4.76 eV with the supercell's settings. Unless it is said below, a deep level stays put while those edges move, so its depth changes by that edge's shift.", "The level (0/−1) isn't given: a further hole may well be held like the one before it, but this method can't show how deeply. At the level (−1/−2) the hole is localised on a single O (one with 1 Ga and 1 Si neighbours). Its energy is taken from the orbital that it empties, in the distorted cell with that orbital filled, since r²SCAN would spread it out, and moves with the valence-band top from r²SCAN to HSE06. It isn't known whether the defect can turn positive.", "At a charge of −2, its 7 nearest O (at first 2.57 to 2.70 Å away) move about 0.1 Å outwards. At a charge of −1 the defect has the localised hole. 76% of its orbital is on one O, with 12% on another O nearby. The first O's bond to Si, of 1.60 Å, lengthens by 0.09 Å, and its bond to Ga, of 1.78 Å, lengthens by 0.12 Å.", "At a charge of 0 it or the atoms near it can rearrange, but the best such structure that was found misses being stable by 0.37 eV where it comes nearest: its 7 nearest O (at first 2.57 to 2.70 Å away) move by up to 0.2 Å outwards and 0.1 Å inwards, and two O have formed a bond of 1.55 Å.", "At a charge of −1 the defect can capture an electron from the conduction-band bottom, which frees 3.53 eV. The atoms then move, by 2.6 amu^½ Å in mass-weighted distance, and give 1.29 eV to phonons, so the emission peaks at 2.24 eV. Of that relaxation, 0.37 eV is the correction for the cell's size, mostly for the ions' polarisation beyond it. The motion and its forces are only those within the cell. By the forces that set off that motion, the phonons' mean energy is 76 meV, and so the Huang–Rhys factor is 17. That makes the band 0.74 eV wide at half its height in the cold, and 0.78 eV at 300 K. The two states' parabolas cross 0.98 eV up, which is the classical barrier to capture without light. Any error in HSE06's gap passes into these energies. Stiff modes rule the phonons' mean energy, so the Huang–Rhys factor is a lower bound. In our tests in GaN, this method's emission peaks were 0.15 to 0.9 eV too low.", "At a charge of +2 and +1 at least one starting structure didn't settle, or rearranged the whole cell, and is left out. At a charge of 0 or above, the vacancy's holes can bond the anions around it in many ways. So further starting structures brought those anions together, or moved one towards the empty site. The most promising new structures, if any, were also relaxed in r²SCAN, and count where it finds them clearly lower. A still lower one isn't ruled out.", "These further numbers aren't settled. A state at a charge of +2 isn't counted, since this method can't put a further, loosely held hole on the same footing as the trapped first one. If it is counted, then by r²SCAN's own states, at +2, +1, 0, −1 and −2, without the trapped one, (+2/0) lies 0.42 eV above the valence-band top, (0/−2) lies 1.16 eV above the valence-band top and the metastable (0/−1) lies 1.43 eV above the valence-band top. A carrier in a wide orbital is counted from its band edge there, and moves with it from r²SCAN to HSE06. The energy of so spread a hole depends on the cell. At its one k-point, the perfect crystal's highest filled level lies 0.02 eV below the valence-band top.", "By this method a hole also traps itself in the perfect crystal, by 0.92 eV, so no more than the rest of its depth binds it to the defect.", "These numbers aren't settled, and are only for information. With the Fermi level at the valence-band top, the formation energy came out at 6.00 eV or less at a charge of 0. A bound isn't a run's energy, but that of the next charge with a weakly bound carrier added.", "O₂ is taken as no richer than at 1000 K and 1 bar, and all else is at 0 K. With the Fermi level less than 1.62 eV below the conduction-band bottom its energy is below zero, so it would form until it had pushed the Fermi level back.", "HSE06 often makes so wide a gap too narrow, by a few tenths of an eV or, in the widest, by over 2 eV, so levels may lie further from one edge or both than is given, and one just inside the true gap may be missed. The edges' error also passes into the formation energies of charged states, and of those with a shallow or localised carrier.", "The remaining notes are on the crystal's structure and ground state.", "Learned potentials relaxed some other structures of this formula and put them higher, and DFT didn't calculate them, so one may still be lower."]}, "run_times": {"this_property": ["Our DFT code, r²SCAN single point (52 atoms, 16 k-points): 17 s on 16 vCPUs (Intel Xeon).", "Our DFT code, HSE06 single point (52 atoms, 8 k-points): 2.5 min on 32 vCPUs (Intel Xeon).", "Our DFT code, r²SCAN single point with band energies (52 atoms, 36 k-points, bands at 4 k-points): 33 s on 16 vCPUs (Intel Xeon).", "Our DFT code, r²SCAN DFPT Γ-point phonons, permittivity and Born charges with their ground state (52 atoms, 16 k-points, further k-points of its own for the field's response): 5.0 min on 16 vCPUs (Intel Xeon).", "pydefect, finite-size charge corrections, 42 runs: 2 to 4 s each on 4 vCPUs, summing to 96 s.", "Its runs, timed or not, include those on the perfect crystal, and any on an element, but not those behind its hull of competing phases."]}}